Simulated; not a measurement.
{"formula": "SrHfAs2", "space_group": "R-3m", "property": "electric field gradients and quadrupole couplings", "method": {"name": "r²SCAN", "program": "dft", "known_error": "In our tests on 74 crystals, 83 quadrupole couplings of various elements lay typically 10% from the measured ones, and within 25% four times in five, though small ones can be far off."}, "notes": ["The gradients are for atoms at rest. Vzz is the tensor's principal value of largest size. A coupling is the size of eQVzz/h, for the isotope's tabulated quadrupole moment Q (Stone, IAEA, INDC(NDS)-0833, 2021).", "Spin–orbit coupling is left out, which can move the gradients at and beside Hf. In our tests it moved some heavy elements' by next to nothing, and Bi's in Bi₂Se₃ by over half."], "caution": "Some of these results are doubtful; see the notes after them.", "structure": {"cell": {"a": 4.019, "c": 21.134}, "sites": [["Sr", "3a", 0, 0, 0], ["Hf", "3b", 0, 0, 0.5], ["As", "6c", 0, 0, 0.2368]], "relaxed_in": "r²SCAN", "starting_structure": "a calculated one from the Alexandria database"}, "values": {"sites": {"Sr": {"Vzz_1e21_V_per_m2": -1.63, "asymmetry": 0.0, "isotope": "87Sr", "quadrupole_coupling_size_MHz": 12.0, "highest_NQR_line_MHz": 2.0}, "Hf": {"Vzz_1e21_V_per_m2": -3.86, "asymmetry": 0.0, "isotope": "177Hf", "quadrupole_coupling_size_MHz": 314, "highest_NQR_line_MHz": 67.4}, "As": {"Vzz_1e21_V_per_m2": -1.59, "asymmetry": 0.0, "Vzz_axis": "along c", "isotope": "75As", "quadrupole_coupling_size_MHz": 11.9, "highest_NQR_line_MHz": 5.97}}}, "ground_state": {"method": "r²SCAN", "program": "dft", "energy_above_hull_meV_per_atom": 0, "magnetic_order": "none"}, "notes_on_the_results": {"notes": ["By Löwdin's projections, As's p orbital along the axis of Vzz holds 1.34 electrons, and the two across it 1.32 each on average. These counts move charge from anions to cations, so they compare only between sites with like neighbours, and to about 0.03 electron. In our tests an imbalance of under 0.2 electron followed the gradient poorly.", "At Sr and Hf, a coarser mesh of k-points may change the gradient by up to a quarter, or by 0.04 × 10²¹ V/m² where it is small."]}, "run_times": {"this_property": ["r²SCAN single point with electric field gradients (4 atoms, 10,976 k-points): 19 s on 16 vCPUs (AMD EPYC).", "r²SCAN single point with electric field gradients (4 atoms, 4,000 k-points): 27 s on 4 vCPUs (AMD EPYC).", "r²SCAN single point (4 atoms, 2,704 k-points): 31 s on 4 vCPUs (AMD EPYC).", "Together these used 8.9 vCPU-minutes."]}}